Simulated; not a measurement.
{"title": "Ligand swap with a co-reactant, on α-cristobalite SiO₂(101) with 4.9 single silanols per nm²: first WF₆ binds at O–H and loses F as HF; and in this step GeH₄ swaps H for the grafted group's F", "sort": "ligand swap with a co-reactant", "process": "Steps of this sort occur in a co-reactant's half-cycle of atomic layer deposition. These molecules and this surface are one of many combinations that were calculated for comparison, and need not be a working process.", "equation": "O–WF₅* + GeH₄ → O–WHF₄* + GeH₃F", "notation": "A star marks what is bound to the surface. The atoms before a grafted atom count the surface's hydrogens that its ligands have taken, and it may be bonded to more.", "surface": "α-cristobalite SiO₂(101) with 4.9 single silanols per nm², carrying the product of O–H* + WF₆ → O–WF₅* + HF. Its W atom is bonded to one O of the face's own", "molecules": ["WF₆, tungsten hexafluoride", "GeH₄, germane"], "series": [{"series": "on α-cristobalite SiO₂(101) with 4.9 single silanols per nm²: first MF₆ binds at O–H and loses F as HF; and in this step GeH₄ swaps H for the grafted group's F", "what_changes": "the central atom M", "here": "W"}, {"series": "on α-cristobalite SiO₂(101) with 4.9 single silanols per nm²: first WF₆ binds at O–H and loses F as HF; and in this step a molecule swaps H for the grafted group's F", "what_changes": "the molecule", "here": "GeH₄"}], "method": {"slab": "The slab was cut from the bulk crystal, with two sheets of tetrahedra. Its lowest layers are held at the bulk's places, and their cut bonds are capped with H. Its top was annealed with the learned potential PET-MAD-S 1.6, and r²SCAN+rVV10 then chose among several forms. The cell has r²SCAN+rVV10's own lattice constants. For this record DFT relaxed all but the 40 held atoms of the slab's 117 (WSi₃₂H₁₅O₆₄F₅), in a periodic cell of 12.86 by 12.86 Å at 99° (1.63 nm²) that is 25 Å high.", "dft": "Plane-wave PAW DFT in our DFT code, with a cutoff of 570 eV (around which the plane waves fade out), the Γ point alone, Gaussian smearing of 0.01 eV and a dipole correction. Each gas is one molecule in a box, at the same cutoff. Structures were converged on r²SCAN+rVV10's own forces, to 0.03 eV/Å unless a doubt says otherwise, by our optimiser, in which a learned potential only chooses the next point. Each energy is then a single point with a search for lower electronic states, magnetic ones included. The values in HSE06-D3(BJ), rev-vdW-DF2, RPBE and ωB97M-V are such single points on r²SCAN+rVV10's structures, and not those methods' own minima or saddles. RPBE has no dispersion term, so can put a state that dispersion binds, as it does a large adsorbed molecule, far too high.", "search": "Paths were searched with the potential PET-MAD (PET-MAD-S 1.6, learned from r²SCAN without spin), with D3(BJ) added. From 4 choices of reacting atoms it relaxed 224 poses with the bonds half made, tried to climb from 32 of them to saddles, and drove the bonds from 20 other starts, and found 51 paths, repeats included. A second learned potential made 191 further searches for saddles and relaxed 200 poses of the adsorbed gas. 6 of the lowest paths were then tried in DFT. The record gives one that runs downhill from the gas if there is one, and otherwise the lowest, preferring those without side reactions. Each saddle has a negative curvature in DFT, and was followed down on both sides. A lower path, or another reaction altogether, may exist. Any barrier between the gas and the path's start wasn't searched for in DFT.", "zero_point_terms": "They are harmonic, from the vibrations of 12 atoms at and around the reacting bonds, with all the others held. Each is for r²SCAN+rVV10's own states, and needn't suit a method whose value is between others.", "warnings": "The optimiser's points go through the program's interface for dynamics, which can warn of a trajectory's energy whenever the search jumps to an unrelated structure. A real change of electronic state at a given structure shows against its single point, and is then listed as a doubt."}, "known_errors": ["This sort of step hasn't been checked against measurements. Where 17 of our saddles' energies from the gas were set against experiments, mostly for small molecules on silicon and metals, r²SCAN+rVV10 was off by 0.38 eV on average (70% of their mean size), and too low in 16. On the same structures the error was 0.30 eV (55%) in rev-vdW-DF2, 0.28 eV (51%) in RPBE.", "In 97 random steps of this kind, searched with one potential, a second search with twice the tries found a path more than 0.1 eV lower, or one with no barrier, in 16, where barriers averaged 0.9 eV. Three slower ones hadn't ended, and neither search can find a mechanism that wasn't among its routes.", "On our structures, mostly of non-metals, VASP's single points repeated 133 of r²SCAN+rVV10's barriers to 0.008 eV on average (1% of their mean size), and 159 reaction energies to 0.012 eV (1%). A finer k-mesh moved such values by under 0.01 eV on average (under 1%), and by 0.17 eV at most.", "Energies are electronic ones, extrapolated to no smearing, with no zero-point, thermal or entropy terms and no spin–orbit coupling. They hold for this slab and coverage, and the slab's size wasn't varied for this case."], "doubts": ["Some of these results are doubtful; see the notes after them."], "reacting_bonds": {"site_and_mechanism": "through a ring of four atoms", "bonds_to_form": ["W112–H119", "Ge118–F114"], "bonds_to_break": ["H119–Ge118"], "bonds_free_to_break_or_stay": ["W112–F114"]}, "outcome": "One saddle was found on the path. The path's largest rise is from the path's start to the products apart.", "values": [{"quantity": "barrier", "definition": "The energy of the saddle less that of the path's start.", "eV": {"r²SCAN+rVV10": 1.32, "HSE06-D3(BJ)": 1.39, "rev-vdW-DF2": 1.33, "RPBE": 1.61, "ωB97M-V": 1.35}, "agreement": "The slab's 4 methods with dispersion span 0.07 eV, or 5% of r²SCAN+rVV10's value.", "zero_point_term_to_add_eV": {"r²SCAN+rVV10": 0.05}}, {"quantity": "saddle's energy from the gas", "definition": "The energy of the saddle less that of the reactants apart. It's negative where the saddle lies below the gas's level.", "eV": {"r²SCAN+rVV10": 1.04, "HSE06-D3(BJ)": 1.07, "rev-vdW-DF2": 1.1, "RPBE": 1.8, "ωB97M-V": 1.06}, "agreement": "The slab's 4 methods with dispersion agree on the sign, and span 0.06 eV, or 6% of r²SCAN+rVV10's value. RPBE, without dispersion, has the same sign as r²SCAN+rVV10.", "zero_point_term_to_add_eV": {"r²SCAN+rVV10": 0.09}}, {"quantity": "reverse barrier", "definition": "The energy of the saddle less that of the path's end.", "eV": {"r²SCAN+rVV10": 0.5, "HSE06-D3(BJ)": 0.58, "rev-vdW-DF2": 0.44, "RPBE": 0.33, "ωB97M-V": 0.71}, "agreement": "The slab's 4 methods with dispersion span 0.27 eV, or 54% of r²SCAN+rVV10's value.", "zero_point_term_to_add_eV": {"r²SCAN+rVV10": -0.05}}, {"quantity": "largest rise", "definition": "Each method's own largest rise from one state to a later one, between the reactants and the products, among the states that it calculated. In r²SCAN+rVV10 it's from the path's start to the products apart.", "eV": {"r²SCAN+rVV10": 1.62, "HSE06-D3(BJ)": 1.5, "rev-vdW-DF2": 1.49, "RPBE": 1.8, "ωB97M-V": 1.45}, "agreement": "The slab's 4 methods with dispersion span 0.17 eV, or 10% of r²SCAN+rVV10's value.", "zero_point_term_to_add_eV": {"r²SCAN+rVV10": 0.0}}, {"quantity": "adsorption energy", "definition": "The energy of the path's start less that of the reactants apart. It's negative where the gas binds, before it reacts. Only places near the reacting sites were searched.", "eV": {"r²SCAN+rVV10": -0.28, "HSE06-D3(BJ)": -0.32, "rev-vdW-DF2": -0.23, "RPBE": 0.19, "ωB97M-V": -0.29}, "agreement": "The slab's 4 methods with dispersion agree on the sign, and span 0.09 eV, or 32% of r²SCAN+rVV10's value. RPBE, without dispersion, has the opposite sign to r²SCAN+rVV10.", "zero_point_term_to_add_eV": {"r²SCAN+rVV10": 0.04}}, {"quantity": "reaction energy", "definition": "The energy of the products apart less that of the reactants apart. It's negative where the step releases energy. The surface after was relaxed from this path's end, and may not be in its lowest form.", "eV": {"r²SCAN+rVV10": 1.34, "HSE06-D3(BJ)": 1.18, "rev-vdW-DF2": 1.26, "RPBE": 1.23, "ωB97M-V": 1.15}, "agreement": "The slab's 4 methods with dispersion agree on the sign, and span 0.19 eV, or 14% of r²SCAN+rVV10's value. RPBE, without dispersion, has the same sign as r²SCAN+rVV10.", "zero_point_term_to_add_eV": {"r²SCAN+rVV10": 0.03}}, {"quantity": "reaction energy to the lowest product found", "definition": "The same equation's energy, to the lowest product of a separate search over sites and conformers, which a learned potential proposed and DFT relaxed. No path to that product was calculated. This case's series take this value. Its route or site, before it relaxed: through a ring of four atoms. In it W112 is bonded to H119, F113, O105, F116, F117 and F115; H119 is bonded to W112. It's the lower of the two in r²SCAN+rVV10, but in RPBE the product of the plain reaction energy lies lower.", "eV": {"r²SCAN+rVV10": 1.18, "HSE06-D3(BJ)": 1.19, "rev-vdW-DF2": 1.23, "RPBE": 1.62, "ωB97M-V": 0.99}, "agreement": "The slab's 4 methods with dispersion agree on the sign, and span 0.24 eV, or 20% of r²SCAN+rVV10's value. RPBE, without dispersion, has the same sign as r²SCAN+rVV10."}, {"quantity": "reaction energy before anything leaves", "definition": "The energy of the path's end less that of the reactants apart.", "eV": {"r²SCAN+rVV10": 0.54, "HSE06-D3(BJ)": 0.49, "rev-vdW-DF2": 0.66, "RPBE": 1.48, "ωB97M-V": 0.35}, "agreement": "The slab's 4 methods with dispersion agree on the sign, and span 0.31 eV, or 57% of r²SCAN+rVV10's value. RPBE, without dispersion, has the same sign as r²SCAN+rVV10.", "zero_point_term_to_add_eV": {"r²SCAN+rVV10": 0.14}}, {"quantity": "desorption energy of what leaves", "definition": "The energy of the products apart less that of the path's end. It includes the surface's relaxation afterwards, and no barrier to it was searched for.", "eV": {"r²SCAN+rVV10": 0.8, "HSE06-D3(BJ)": 0.69, "rev-vdW-DF2": 0.6, "RPBE": -0.24, "ωB97M-V": 0.8}, "agreement": "The slab's 4 methods with dispersion agree on the sign, and span 0.20 eV, or 25% of r²SCAN+rVV10's value. RPBE, without dispersion, has the opposite sign to r²SCAN+rVV10.", "zero_point_term_to_add_eV": {"r²SCAN+rVV10": -0.11}}], "rate_constants": {"about": "log₁₀ of rates in s⁻¹ over one saddle at one site, by harmonic transition-state theory. Each takes its method's energies, and r²SCAN+rVV10's quantum vibrations of the atoms that the zero-point terms cover, with those under 50 cm⁻¹ raised to that. The spread is that of the methods with dispersion. It isn't the whole error, since tunnelling, other paths, anharmonic motion and the other atoms' entropy are left out. None is given where a barrier is too low for the theory, or from a molecule that the method binds by under 3kT. They haven't been checked against measurements, and aren't rates of growth or etching.", "tables": [{"of": "From the gas over the saddle. It's for a free site and an ideal gas at 1 Torr, and holds while adsorbed molecules mostly desorb again. None is given where they would mostly fill the site. The products lie above this saddle, so the whole step can be far slower.", "rates": [{"celsius": 100, "log10_per_second": {"r²SCAN+rVV10": -13.7, "HSE06-D3(BJ)": -14.0, "rev-vdW-DF2": -14.5, "RPBE": -23.9, "ωB97M-V": -13.9}, "spread_in_decades": 0.8}, {"celsius": 200, "log10_per_second": {"r²SCAN+rVV10": -10.4, "HSE06-D3(BJ)": -10.7, "rev-vdW-DF2": -11.1, "RPBE": -18.6, "ωB97M-V": -10.6}, "spread_in_decades": 0.7}, {"celsius": 300, "log10_per_second": {"r²SCAN+rVV10": -8.3, "HSE06-D3(BJ)": -8.6, "rev-vdW-DF2": -8.9, "RPBE": -15.0, "ωB97M-V": -8.5}, "spread_in_decades": 0.6}, {"celsius": 400, "log10_per_second": {"r²SCAN+rVV10": -6.8, "HSE06-D3(BJ)": -7.0, "rev-vdW-DF2": -7.3, "RPBE": -12.5, "ωB97M-V": -6.9}, "spread_in_decades": 0.5}]}, {"of": "From the path's start over the saddle. The molecule can desorb instead, so this doesn't rank gases by how readily they react. The products lie above this saddle, so the whole step can be far slower.", "rates": [{"celsius": 100, "log10_per_second": {"r²SCAN+rVV10": -7.3, "HSE06-D3(BJ)": -8.3, "rev-vdW-DF2": -7.5, "RPBE": null, "ωB97M-V": -7.8}, "spread_in_decades": 1.0}, {"celsius": 200, "log10_per_second": {"r²SCAN+rVV10": -3.5, "HSE06-D3(BJ)": -4.3, "rev-vdW-DF2": -3.7, "RPBE": null, "ωB97M-V": -3.9}, "spread_in_decades": 0.8}, {"celsius": 300, "log10_per_second": {"r²SCAN+rVV10": -1.1, "HSE06-D3(BJ)": -1.7, "rev-vdW-DF2": -1.2, "RPBE": null, "ωB97M-V": -1.4}, "spread_in_decades": 0.6}, {"celsius": 400, "log10_per_second": {"r²SCAN+rVV10": 0.7, "HSE06-D3(BJ)": 0.1, "rev-vdW-DF2": 0.6, "RPBE": null, "ωB97M-V": 0.4}, "spread_in_decades": 0.6}]}, {"of": "Backwards from the path's end over the saddle. The molecule can desorb instead, so this doesn't rank gases by how readily they react.", "rates": [{"celsius": 100, "log10_per_second": {"r²SCAN+rVV10": 6.7, "HSE06-D3(BJ)": 5.6, "rev-vdW-DF2": 7.5, "RPBE": null, "ωB97M-V": 3.8}, "spread_in_decades": 3.7}, {"celsius": 200, "log10_per_second": {"r²SCAN+rVV10": 8.0, "HSE06-D3(BJ)": 7.2, "rev-vdW-DF2": 8.6, "RPBE": null, "ωB97M-V": 5.8}, "spread_in_decades": 2.8}, {"celsius": 300, "log10_per_second": {"r²SCAN+rVV10": 8.9, "HSE06-D3(BJ)": 8.2, "rev-vdW-DF2": 9.4, "RPBE": null, "ωB97M-V": 7.0}, "spread_in_decades": 2.4}, {"celsius": 400, "log10_per_second": {"r²SCAN+rVV10": 9.5, "HSE06-D3(BJ)": 8.9, "rev-vdW-DF2": 9.9, "RPBE": null, "ωB97M-V": 7.9}, "spread_in_decades": 2.0}]}]}, "states": {"about": "All of these are r²SCAN+rVV10's, unless a key names another method. An atom's number is its place in the cell, and a bonded neighbour is any atom within about 1.3 times the sum of the covalent radii, which at a saddle can be a mere contact. Energies count from the surface before the step, with any arriving gas far away. An imaginary wavenumber is from DFT's curvature along a direction that the optimiser's model gave, so its size is a lower limit. Stiff vibrations are the harmonic ones above 1300 cm⁻¹, of the atoms around the reacting bonds alone. A slab's gap and edges are those of the whole thin slab at its k-points, surface states and underside included, so they aren't the material's own. Where a molecule has no bound empty level, its LUMO is a state of its box. The dipole is the whole cell's, and is positive where its positive end is on top.", "in_order": [{"state": "the surface before the step", "is": "a minimum", "lengths_Å": {"W112–F114": 1.84}, "bonded_neighbours_Å": {"W112": "O105 1.83, F116 1.84, F114 1.84, F113 1.85, F117 1.86, F115 1.87", "F114": "W112 1.84"}, "bader_charges_e": {"W112": 3.46, "F114": -0.59}, "gap_eV": {"r²SCAN+rVV10": 3.39, "HSE06-D3(BJ)": 4.57}, "band_edges_from_the_vacuum_eV": {"r²SCAN+rVV10": {"highest_filled": -8.51, "lowest_empty": -5.12}, "HSE06-D3(BJ)": {"highest_filled": -9.4, "lowest_empty": -4.84}}, "dipole_e_Å": -0.3}, {"state": "the arriving gas", "is": "a molecule of GeH₄", "lengths_Å": {"H119–Ge118": 1.52}, "stiff_vibrations_per_cm": [2166, 2175, 2175, 2175], "bonded_neighbours_Å": {"Ge118": "H120 1.52, H122 1.52, H121 1.52, H119 1.52", "H119": "Ge118 1.52"}, "bader_charges_e": {"Ge118": 1.32, "H119": -0.33}, "homo_lumo_gap_eV": {"r²SCAN+rVV10": 8.5, "HSE06-D3(BJ)": 8.66}}, {"state": "the path's start", "is": "a minimum", "energy_eV": -0.28, "lengths_Å": {"W112–H119": 3.86, "Ge118–F114": 3.43, "H119–Ge118": 1.52, "W112–F114": 1.84}, "stiff_vibrations_per_cm": [2154, 2162, 2167, 2175], "bonded_neighbours_Å": {"W112": "O105 1.83, F116 1.84, F114 1.84, F113 1.85, F117 1.86, F115 1.87", "F114": "W112 1.84", "Ge118": "H121 1.52, H120 1.52, H122 1.52, H119 1.52", "H119": "Ge118 1.52"}, "bader_charges_e": {"W112": 3.46, "F114": -0.6, "Ge118": 1.33, "H119": -0.33, "sum over the atoms from the gas": 0.02}, "gap_eV": {"r²SCAN+rVV10": 3.37, "HSE06-D3(BJ)": 4.3}, "dipole_e_Å": -0.31}, {"state": "the saddle", "is": "a saddle", "energy_eV": 1.04, "lengths_Å": {"W112–H119": 1.78, "Ge118–F114": 2.06, "H119–Ge118": 1.79, "W112–F114": 2.07}, "angles_deg": {"Ge118–H119–W112": 128, "F114–W112–H119": 65, "H119–Ge118–F114": 65, "W112–F114–Ge118": 102}, "imaginary_wavenumber_per_cm": 233, "stiff_vibrations_per_cm": [1399, 1768, 2123, 2170, 2219], "bonded_neighbours_Å": {"W112": "H119 1.78, O105 1.83, F113 1.85, F116 1.85, F117 1.88, F115 1.93, F114 2.07", "F114": "Ge118 2.06, W112 2.07", "Ge118": "H122 1.51, H121 1.52, H120 1.53, H119 1.79, F114 2.06", "H119": "W112 1.78, Ge118 1.79"}, "bader_charges_e": {"W112": 3.27, "F114": -0.7, "Ge118": 1.57, "H119": -0.36}, "gap_eV": {"r²SCAN+rVV10": 3.43, "HSE06-D3(BJ)": 4.45}, "dipole_e_Å": -0.27}, {"state": "the path's end", "is": "a minimum", "energy_eV": 0.54, "lengths_Å": {"W112–H119": 1.69, "Ge118–F114": 1.88, "H119–Ge118": 2.74, "W112–F114": 2.18}, "stiff_vibrations_per_cm": [2023, 2202, 2234, 2265], "bonded_neighbours_Å": {"W112": "H119 1.69, F113 1.84, F117 1.86, F116 1.86, F115 2.01, F114 2.18, O105 1.85", "F114": "Ge118 1.88, W112 2.18", "Ge118": "H120 1.50, H121 1.51, H122 1.51, F114 1.88", "H119": "W112 1.69"}, "bader_charges_e": {"W112": 3.16, "F114": -0.73, "Ge118": 1.64, "H119": -0.24}, "gap_eV": {"r²SCAN+rVV10": 3.74, "HSE06-D3(BJ)": 4.91}, "dipole_e_Å": -0.3}, {"state": "the surface after the step", "is": "a minimum", "lengths_Å": {"W112–H119": 1.7}, "stiff_vibrations_per_cm": [2038], "bonded_neighbours_Å": {"W112": "H119 1.70, O105 1.82, F116 1.83, F113 1.85, F117 1.86, F115 1.94", "H119": "W112 1.70"}, "bader_charges_e": {"W112": 3.15, "H119": -0.27}, "gap_eV": {"r²SCAN+rVV10": 3.38, "HSE06-D3(BJ)": 4.63}, "band_edges_from_the_vacuum_eV": {"r²SCAN+rVV10": {"highest_filled": -8.33, "lowest_empty": -4.95}, "HSE06-D3(BJ)": {"highest_filled": -9.24, "lowest_empty": -4.61}}, "dipole_e_Å": -0.2}, {"state": "the leaving gas", "is": "a molecule of GeH₃F", "lengths_Å": {"Ge118–F114": 1.74}, "stiff_vibrations_per_cm": [2166, 2181, 2181], "bonded_neighbours_Å": {"F114": "Ge118 1.74", "Ge118": "H120 1.52, H122 1.52, H121 1.52, F114 1.74"}, "bader_charges_e": {"F114": -0.73, "Ge118": 1.69}, "homo_lumo_gap_eV": {"r²SCAN+rVV10": 7.73, "HSE06-D3(BJ)": 8.43}}]}, "structures": {"about": "Positions in Å of the reacting groups and the atoms that hold them, with the vacuum along +z. The slab is periodic in its plane, so two bonded atoms may be printed a cell apart. The minima and saddles are r²SCAN+rVV10's.", "the path's start": "O105 4.90 11.69 14.24; W112 4.40 11.56 15.99; F113 3.85 11.54 17.76; F114 5.60 12.87 16.49; F115 3.08 12.84 15.70; F116 5.62 10.23 16.35; F117 3.12 10.25 15.66; Ge118 4.68 16.11 15.84; H119 4.86 15.15 14.67; H120 4.21 17.46 15.32; H121 6.01 16.26 16.57; H122 3.64 15.54 16.79", "the saddle": "O105 4.87 11.74 14.23; W112 4.39 12.05 15.97; F113 4.15 12.83 17.63; F114 6.34 12.71 16.21; F115 2.78 12.98 15.46; F116 5.34 10.65 16.73; F117 3.04 10.74 15.99; Ge118 6.18 14.70 15.69; H119 4.67 13.75 15.50; H120 5.42 15.51 14.64; H121 7.63 14.54 15.27; H122 5.94 15.17 17.11", "the path's end": "O105 4.93 11.87 14.31; W112 4.28 12.38 15.96; F113 3.78 13.36 17.44; F114 6.04 13.67 16.09; F115 2.46 12.77 15.19; F116 5.61 11.50 16.92; F117 3.23 10.89 16.28; Ge118 6.47 15.34 15.34; H119 4.14 13.89 15.21; H120 5.36 15.36 14.32; H121 7.88 14.99 14.94; H122 6.30 16.22 16.55"}, "notes_on_the_results": {"doubts": ["The program warned of the lowest product in HSE06-D3(BJ) (dispersion reference change)."]}, "run_times": ["search for the lowest product with the learned potential PET-MAD and D3(BJ), 2 runs (119 to 122 atoms): 381 to 529 s each on 16 vCPUs (AMD EPYC, Intel Xeon).", "first guesses at the step's saddles with the learned potential PET-MAD and D3(BJ), 2 runs (119 to 122 atoms): 265 to 431 s each on 16 vCPUs (AMD EPYC, Intel Xeon).", "relaxations with a learned potential, and not DFT, 3 runs (117 to 122 atoms): 29 to 53 s each on one shared H100.", "checks of the proposed structures with the learned potential PET-MAD and D3(BJ), 3 runs (119 to 122 atoms): 38 to 189 s each on 8 vCPUs (AMD EPYC, Intel Xeon).", "r²SCAN+rVV10 relaxation in our DFT code, with the learned potential PET-MAD choosing the steps, 15 runs (112 to 122 atoms): 35 to 246 s each on 16 vCPUs (AMD EPYC, Intel Xeon).", "r²SCAN+rVV10 single point in our DFT code, with a search for lower electronic states, 18 runs (112 to 122 atoms): 46 to 342 s each on 16 vCPUs (AMD EPYC, AMD EPYC 9755, Intel Xeon).", "r²SCAN+rVV10 relaxation of a molecule in our DFT code, with the learned potential PET-MAD choosing the steps, 3 runs (5 to 7 atoms): 19 to 29 s each on 8 vCPUs (AMD EPYC, Intel Xeon).", "r²SCAN+rVV10 single point of a molecule in our DFT code, with a search for lower electronic states, 3 runs (5 to 7 atoms): 29 to 36 s each on 8 vCPUs (AMD EPYC, Intel Xeon).", "search for the step's paths with the learned potential PET-MAD and D3(BJ) (122 atoms): 2,260 s on 16 vCPUs (Intel Xeon).", "searches for saddles and their ends with a learned potential, and not DFT, 3 runs (122 atoms): 32 to 118 s each on one shared H100.", "turning groups about their bonds, with no energies: 3 s on 4 vCPUs (AMD EPYC).", "r²SCAN+rVV10 search for saddles and their ends in our DFT code, with the learned potential PET-MAD choosing the steps (122 atoms): 1,189 s on 16 vCPUs (AMD EPYC).", "rev-vdW-DF2 single point in our DFT code, with a search for lower electronic states, 2 runs (117 atoms): 37 to 54 s each on 16 vCPUs (AMD EPYC).", "RPBE single point in our DFT code, with a search for lower electronic states, 2 runs (117 atoms): 39 to 41 s each on 16 vCPUs (AMD EPYC, Intel Xeon).", "HSE06-D3(BJ) single point in our DFT code, with a search for lower electronic states (117 atoms): 16 s on one H100.", "ωB97M-V single point in our DFT code, with a search for lower electronic states (117 atoms): 31 s on one H100.", "rev-vdW-DF2 single point of a molecule in our DFT code, with a search for lower electronic states, 2 runs (5 atoms): 22 to 49 s each on 8 vCPUs (AMD EPYC, Intel Xeon).", "RPBE single point of a molecule in our DFT code, with a search for lower electronic states, 2 runs (5 atoms): 14 to 32 s each on 8 vCPUs (AMD EPYC, Intel Xeon).", "HSE06-D3(BJ) single point of a molecule in our DFT code, with a search for lower electronic states, 2 runs (5 atoms): 35 to 54 s each on 8 vCPUs (AMD EPYC, Intel Xeon).", "ωB97M-V single point of a molecule in our DFT code, with a search for lower electronic states, 2 runs (5 atoms): 59 to 155 s each on 8 vCPUs (AMD EPYC, Intel Xeon).", "HSE06-D3(BJ) single point in our DFT code, with a search for lower electronic states (117 atoms): 12 s on one H200.", "ωB97M-V single point in our DFT code, with a search for lower electronic states (117 atoms): 25 s on one H200.", "rev-vdW-DF2 single points on 4 structures in our DFT code, with a search for lower electronic states (122 atoms): 163 s on 16 vCPUs (AMD EPYC).", "RPBE single points on 4 structures in our DFT code, with a search for lower electronic states (122 atoms): 83 s on 16 vCPUs (AMD EPYC).", "HSE06-D3(BJ) single points on 4 structures in our DFT code, with a search for lower electronic states (122 atoms): 79 s on one H100.", "ωB97M-V single points on 4 structures in our DFT code, with a search for lower electronic states (122 atoms): 125 s on one H100.", "r²SCAN+rVV10 force constants by finite differences in our DFT code, 5 runs (117 to 122 atoms): 445 to 1,305 s each on 16 vCPUs (AMD EPYC, Intel Xeon).", "r²SCAN+rVV10 force constants by finite differences in our DFT code, 2 runs (5 atoms): 126 to 285 s each on 8 vCPUs (AMD EPYC, Intel Xeon)."]}